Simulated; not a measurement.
{"formula": "CdO", "space_group": "P6_3/m", "property": "band gap under pressure", "method": {"name": "r²SCAN, from cells of slightly less and more volume with the shape and atoms relaxed, at 0 K", "program": "dft", "known_error": "In our tests of r²SCAN on nine mostly stiff crystals without moments, the gap's dE/d ln V was on average 1.0 eV from the measured one and its dE/dP 7 meV per GPa, though a soft crystal's error per GPa can be many times that."}, "notes": ["The remaining notes are on the crystal's structure and ground state.", "The gap of an oxide of Zn, Cd, In or tetravalent Sn in r²SCAN is often half the real one."], "caution": "Some of these results are doubtful; see the notes after them.", "values": {"gap_slope_with_pressure_meV_per_GPa": 0.2, "gap_slope_with_log_volume_eV": -0.02, "least_direct_gap_slope_with_log_volume_eV": -0.02, "hydrostatic_bulk_modulus_GPa": 81.2}, "measured": ["Measured on CdO (Fm-3m): bulk modulus 140 GPa."], "structure": {"cell": {"a": 8.582, "c": 3.698}, "sites": [["Cd", "6h", 0.0854, 0.407, 0.25], ["O", "6h", 0.0742, 0.6672, 0.25]], "relaxed_in": "r²SCAN", "starting_structure": "a calculated one from the Alexandria database"}, "ground_state": {"method": "r²SCAN", "program": "dft", "energy_above_hull_meV_per_atom": 167, "band_gap_eV": 0.5, "magnetic_order": "none"}, "notes_on_the_results": {"notes": ["With 2% less and more volume (steps of 0.02 in ln V), and the shape and atoms relaxed, the pressure changes by +1.67 and −1.58 GPa, which is a bulk modulus of 81.2 GPa. Each 1% of volume changes a by 0.49% and c by 0.02%.", "The r²SCAN gap changes by −1 meV when squeezed and by −1 meV when stretched, so dE/d ln V is −0.02 eV and dE/dP is 0.2 meV per GPa. The two sides differ, so that slope is rough.", "The gap stays direct, so the least direct gap has nearly the same slope.", "A slope of under 1 eV in the volume is within the method's error, so even its sign is unsure.", "The remaining notes are on the crystal's structure and ground state.", "The crystal lies 167 meV per atom above another structure of this formula, a measured one (COD 9006671) in space group Fm-3m."]}, "run_times": {"this_property": ["r²SCAN relaxation in a fixed cell, 7 runs (12 atoms, 250 k-points): from 6 s (1 step) to 14 s (4 steps) on 16 vCPUs (Intel Xeon), summing to 74 s.", "r²SCAN single point with band energies, 3 runs (12 atoms, 144 k-points, bands at 32 k-points): 15 to 16 s each on 4 vCPUs (Intel Xeon), summing to 47 s.", "Together these used 23 vCPU-minutes."]}}